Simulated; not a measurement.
{"formula": "BaV6O11", "space_group": "P6_3/mmc", "property": "relaxed structure and ground state", "method": {"name": "HSEsol", "program": "dft", "in_general": "The crystal is relaxed with density functional theory in a plane-wave PAW code, using HSEsol, a hybrid of PBEsol with a quarter of exact exchange at short range, with spin. DFT starts from a learned potential's guess (PET-MAD or PET-OMat) where that lies near the starting structure, and from the starting structure too where the guess goes far. A few collinear magnetic orders are tried wherever a moment survives, and the relaxation keeps the starting symmetry unless such an order lowers it. All this is at 0 K, for perfectly ordered crystals, without zero-point energy, spin–orbit coupling, a Hubbard U or long-range dispersion forces. Here r²SCAN relaxes each crystal first and searches its magnetic orders. HSEsol then relaxes it again on a coarser k-mesh, and its energy is corrected to the usual mesh by the change that r²SCAN shows between the two. In HSE06, where we tested it, that leaves an error of about 2 meV per atom in an insulator, and up to 20 in a metal. Where both functionals give a crystal no moments and a gap of over 0.15 eV, and r²SCAN shows that the coarser mesh displaces its structure, that is corrected in the same way.", "caveats": ["HSEsol keeps HSE06's screening length, which HSE06's authors chose partly by its agreement with 13 solids' measured band gaps, and this crystal may have been among them."]}, "caution": "Some of these results are doubtful; see the notes after them.", "values": {"volume_Å3_per_atom": 10.56, "density_g_per_cm3": 5.41, "formation_energy_eV_per_atom": -2.836, "band_gap_eV": 1.52, "least_direct_gap_eV": 1.52, "magnetic_order": "ferromagnetic", "net_spin_moment_μB_per_formula_unit": 10.0, "largest_atomic_spin_moment_μB": 1.49}, "structure": {"cell": {"a": 5.776, "c": 13.159}, "sites": [["Ba", "2c", "1/3", "2/3", 0.25], ["V", "2d", "1/3", "2/3", 0.75], ["V", "4e", 0, 0, 0.1473], ["V", "6g", 0.5, 0, 0], ["O", "4f", "1/3", "2/3", 0.5842], ["O", "6h", 0.8514, 0.7028, 0.25], ["O", "12k", 0.1745, 0.349, 0.0769]], "relaxed_in": "HSEsol", "starting_structure": "a calculated one from the Materials Project", "before_relaxation": {"space_group": "P6_3/mmc", "cell": {"a": 5.818, "c": 13.258}, "sites": [["Ba", "2c", "1/3", "2/3", 0.25], ["V", "2d", "1/3", "2/3", 0.75], ["V", "4e", 0, 0, 0.1467], ["V", "6g", 0.5, 0, 0], ["O", "4f", "1/3", "2/3", 0.5859], ["O", "6h", 0.8505, 0.701, 0.25], ["O", "12k", 0.1703, 0.3406, 0.0788]]}}, "notes_on_the_results": {"notes": ["Relaxed BaV₆O₁₁: space group P6_3/mmc, 36 atoms in the primitive cell, 10.56 Å³ per atom, 5.41 g/cm³", "Neighbours: Ba has 12 O (6 at 2.78 and 6 at 2.89 Å) [BaO₁₂ anticuboctahedron]. V1 has 5 O (3 at 1.85 and 2 at 2.18 Å) [VO₅ trigonal bipyramid]. V2 has 6 O (3 at 1.98 and 3 at 2.01 Å) [VO₆ octahedron, angles 80 to 100°]. V3 has 6 O (4 at 1.92 and 2 at 2.00 Å) [VO₆ octahedron, angles 85 to 95°]. O1 has 4 V (3 at 2.00 and 1 at 2.18 Å). O2 has 3 V (1 at 1.85 and 2 at 2.01 Å) and 2 Ba at 2.89 Å. O3 has 3 V (2 at 1.92 and 1 at 1.98 Å) and 1 Ba at 2.78 Å. The shortest V–V distance is 2.70 Å and Ba–V 3.33 Å.", "Formation energy: −2.836 eV per atom, from bcc Ba (space group Im-3m), bcc V (space group Im-3m, ferromagnetic in the lowest state that our search found in HSEsol, unlike the real metal) and O₂ molecules.", "Magnetism: ferromagnetic, with a net moment of 10.00 μB per formula unit (μ₀M = 0.613 T). The moments within atomic spheres, whose radii are about 0.4 of each atom's shortest bond and so grow with it, are V1 1.45; V2 1.49; V3 1.44 and 0.89 μB. This order is the lowest that a search in r²SCAN found from 11 collinear starts. r²SCAN ranked the orders without a gap, which changes the couplings, so an order that wasn't tried in HSEsol may lie lower. HSEsol didn't give both parallel and opposed spins in states that can be compared, so no energy between orders is given. In r²SCAN itself, the best order with opposed spins lies 21 meV per V above parallel spins.", "The d or f electrons can settle in several states. Started from orbitals that a U had ordered, they end 19 meV per atom lower than from the usual start, before HSEsol moves any atom, and that state is given. The U itself isn't in the result.", "This state shifts atoms by up to 0.07 Å, which is averaged out in the structure above. Before that averaging, 2/3 of V3 has 6 O (2 at 1.89, 2 at 1.91 and 2 at 1.97 Å) and 1/3 has 6 O (2 at 1.95, 2 at 1.97 and 2 at 2.06 Å); V2 has 6 O at 1.95 to 2.02 Å.", "HSEsol began from r²SCAN's result, and ran on a coarser k-mesh. r²SCAN makes this crystal a metal, unlike HSEsol, so it can't correct the energy for that mesh, which may leave it off by a few meV per atom.", "r²SCAN had relaxed the crystal to 10.71 Å³ per atom.", "Band gap (HSEsol): 1.52 eV, direct, at a point near k = (0.25, 0.25, 0). Both edges belong to the majority spin. Here k is in the reciprocal axes of the conventional cell. On this structure r²SCAN has no gap."]}, "run_times": {"this_calculation": ["The learned potential PET-OMat, first guess at the structure, which DFT may not use (36 atoms): 14 s on 4 vCPUs (Intel Xeon).", "r²SCAN single point, 2 runs (36 atoms): 17 s (75 k-points, light settings) and 28 s (32 k-points, spin-polarised) on 4 vCPUs.", "r²SCAN single point, 12 runs (36 atoms, spin-polarised): from 8 s (75 k-points, light settings) to 3.6 min (324 k-points) on 16 vCPUs, summing to 12 min.", "r²SCAN relaxation, 2 runs (36 atoms, 147 k-points, spin-polarised): 32 s (6 steps) and 82 s (8 steps) on 16 vCPUs (AMD EPYC).", "r²SCAN single point, 3 runs (spin-polarised, light settings): from 92 s (36 atoms, 75 k-points) to 13 min (72 atoms, 50 k-points) on 16 vCPUs, summing to 21 min.", "r²SCAN+U single point, 2 runs (36 atoms): 36 s (50 k-points, light settings) and 93 s (32 k-points, spin-polarised) on 4 vCPUs (Intel Xeon).", "r²SCAN+U single point (72 atoms, 25 k-points, spin-polarised, light settings): 4.3 min on 16 vCPUs (Intel Xeon).", "r²SCAN+U search for the lowest filling of the orbitals, 2 runs (36 atoms, 18 k-points, spin-polarised, light settings): 16 s to 8.1 min each on 16 vCPUs.", "r²SCAN+U single point, 14 runs (36 atoms, spin-polarised): from 9 s (32 k-points, light settings) to 4.5 min (147 k-points) on 16 vCPUs, summing to 15 min.", "HSEsol single point, 4 runs (36 atoms, 50 k-points, spin-polarised): 7.0 to 79 min each on 32 vCPUs, summing to 1.9 h.", "PBEsol+U single point, 2 runs (36 atoms, 18 k-points, spin-polarised): 45 to 89 s each on 4 vCPUs (Intel Xeon).", "PBEsol+U search for the lowest filling of the orbitals, 2 runs (36 atoms, 18 k-points, spin-polarised, light settings): 4.5 to 8.9 min each on 16 vCPUs (AMD EPYC).", "PBEsol+U single point (36 atoms, 18 k-points, spin-polarised): 27 s on 4 vCPUs (Intel Xeon).", "PBEsol+U single point (36 atoms, 18 k-points, spin-polarised): 27 s on 16 vCPUs (AMD EPYC).", "HSEsol relaxation (36 atoms, 50 k-points, spin-polarised, 10 steps): 83 min on 32 vCPUs (AMD EPYC).", "HSEsol relaxation, unfinished (36 atoms, 50 k-points, spin-polarised): 10 h on 32 vCPUs (AMD EPYC).", "r²SCAN single point with band energies, 2 runs (36 atoms, 240 k-points, spin-polarised): 3.1 min (bands at 5 k-points) and 7.7 min (bands at 187 k-points) on 16 vCPUs (Intel Xeon).", "HSEsol single point with band energies (36 atoms, 48 k-points, bands at 8 k-points, spin-polarised): 16 min on 32 vCPUs (AMD EPYC).", "Together these used 458 vCPU-hours."]}}